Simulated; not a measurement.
{"material": "amorphous C₅₈Si₄₂ at 2.582 g/cm³", "nominal_atomic_percent": {"C": 58.0, "Si": 42.0}, "how_its_cells_were_made": "Learned potentials (NEPs) cooled 6 melts of about 100 atoms (starting temperature 3600 to 4100 K) at 7.9 to 9 K/ps, at the stated density. Of several coolings of each, the amorphous one of lowest energy was annealed by the learned potential PET-MAD. The amorphous ones were 6 from the NEP fitted to PBEsol. VASP, in r²SCAN+rVV10 without spin, then relaxed each glass's atoms at 0 K. Springs hindered gas molecules from forming while it was hot. The density is an input. So fast a quench leaves far more dangling bonds than a real film has, and the composition may really crystallise or unmix.", "cells": 6, "density": {"method": "It's an input.", "g_per_cm3": 2.58}, "pressure": {"method": "The static pressure at that density, in r²SCAN+rVV10 by our DFT code.", "known_error": "It was within 1.5 GPa of VASP's in 19 films. It depends on the quench, and isn't a prediction of a deposited film's stress.", "gpa": -8.3}, "thermal_conductivity": {"method": "Calculated by the harmonic theory of Allen and Feldman, in r²SCAN+rVV10 without spin, by our plane-wave PAW DFT code. That relaxed each cell's atoms again at its volume, to 0.003 eV/Å, and found its force constants by perturbation theory, at 500 eV and the k-point (¼, ¼, ¼). They were interpolated to 4×4×4 wavevectors, with the long-ranged forces of the Born charges. Those forces are left out in cells 1, 3, 5 and 6, where the filled and empty levels at that k-point, which may be a defect's, lie within 0.5 eV, and the levels there are smeared by 0.05 eV. A mode's diffusivity sums its couplings to the others by the heat flux, and we gave that sum's delta function a Gaussian's standard deviation of 1.7 to 1.8 meV, which is four spacings of the lower half of the modes. The modes have Bose–Einstein statistics, and the structure is frozen at every temperature. Anharmonicity, the long free paths of sound waves, any electrons' heat and a film's interfaces are left out.", "known_error": "It failed its check, and can read far too low. For 17 films of silicon nitride, silicon and carbon at room temperature, it gave a median 0.7 of the measured value, and 0.4 to 1.0 for eight in ten. It told them apart no better than one constant does. Hydrogenated silicon came out at a third of the measured value, and a bulk diamond-like carbon at under a tenth. Three carbon films read 0.8 to 1.5 at room temperature, and 0.4 to 0.9 at 100 K.", "numerical_tests": "In tests on ten networks' cells, more k-points moved the value at 300 K by 1% or less, and the Born charges' forces by up to 3%. Twice the atoms raised silicon's by 11%. VASP's force constants, with our own sum, agreed within about 1% in one cell.", "cautions": ["Some of these results are doubtful; see the notes after them."], "at_300_k_w_per_m_k": 1.22, "its_standard_error_over_the_cells": 0.02, "by_cell_at_300_k_w_per_m_k": {"1": 1.32, "2": 1.19, "3": 1.21, "4": 1.23, "5": 1.2, "6": 1.19}, "thermal_diffusivity_at_300_k_mm2_per_s": 0.611, "by_temperature_w_per_m_k": {"100 K": 0.496, "150 K": 0.786, "200 K": 0.99, "250 K": 1.13, "300 K": 1.22, "400 K": 1.34, "500 K": 1.4, "600 K": 1.44}, "notes_on_the_results": {"cautions": ["In cells 1, 2 and 5, halving or doubling the Gaussian changes the value at 300 K by 11 to 16%.", "In every cell, halving or doubling the Gaussian changes the value at 100 K by 18 to 31%."]}}, "minimum_thermal_conductivity": {"method": "Cahill and Pohl's formula, for comparison, with the speeds of sound from Voigt's averages of VASP's r²SCAN+rVV10 elastic constants. For those a learned potential proposed how the ions follow a strain.", "known_error": "For 17 films, the value at 300 K was a median 0.75 of the measured one, and 0.55 to 1.5 for eight in ten. It told them apart no better than one constant does.", "longitudinal_and_transverse_speeds_km_per_s": [10.2, 6.37], "at_300_k_w_per_m_k": 1.6, "at_high_temperature_w_per_m_k": 2.4}, "thermodynamics": {"method": "Our harmonic sums over the same r²SCAN+rVV10 modes of our DFT code, at constant volume.", "known_error": "They weren't checked against measurements. They leave out anharmonicity, expansion, the glass transition and the configurational entropy.", "heat_capacity_j_per_g_k": {"100 K": 0.168, "150 K": 0.344, "200 K": 0.512, "250 K": 0.657, "300 K": 0.775, "400 K": 0.945, "500 K": 1.05, "600 K": 1.12}, "vibrational_entropy_at_300_k_j_per_k_and_mole_of_atoms": 10.4, "zero_point_energy_mev_per_atom": 105.0}, "vibrations": {"method": "Our sums over the same harmonic r²SCAN+rVV10 modes and Allen–Feldman diffusivities of our DFT code, with the cells pooled. A participation ratio is 1 where all atoms share a mode's energy equally.", "known_error": "They weren't checked against measurements. In four cells of various glasses, VASP's wavenumbers agreed within about 5 cm⁻¹ (root mean square). So small a cell describes the lowest band poorly, and overstates a localised mode's participation ratio.", "columns": ["per cent of the modes", "their mean diffusivity in mm²/s", "per cent of the conductivity at 300 K", "their mean participation ratio at Γ", "per cent of the infrared intensity at Γ, by the Born charges of cells 2 and 4"], "by_wavenumber_per_cm": {"0 to 200": [6.1, 1.836, 30.0, 0.34, 0.9], "200 to 400": [28.0, 0.739, 48.9, 0.41, 4.9], "400 to 600": [23.7, 0.391, 17.1, 0.39, 16.4], "600 to 800": [23.3, 0.119, 3.4, 0.21, 48.7], "800 to 1000": [13.3, 0.056, 0.6, 0.1, 19.2], "1000 to 1200": [3.0, 0.01, 0.0, 0.03, 2.6], "1200 to 1400": [1.3, 0.004, 0.0, 0.03, 2.8], "1400 to 1600": [0.9, 0.001, 0.0, 0.02, 0.2], "1600 to 1800": [0.1, 0.001, 0.0, 0.02, 0.6], "1800 to 2000": [0.2, 0.022, 0.0, 0.03, 3.5], "2000 to 2200": [0.1, 0.0, 0.0, 0.02, 0.1]}}, "run_times": ["r²SCAN+rVV10 relaxation, perturbation theory and Allen–Feldman sums in our DFT code, 4 runs (100 atoms): 437 to 449 s each on 16 vCPUs (AMD EPYC).", "r²SCAN+rVV10 relaxation, perturbation theory with a field and Allen–Feldman sums in our DFT code, 2 runs (100 atoms): 540 to 589 s each on 16 vCPUs (AMD EPYC)."]}